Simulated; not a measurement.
{"formula": "CuP", "space_group": "Cmcm", "property": "orbital make-up of the electronic states", "method": {"name": "r²SCAN, with Löwdin's projections of the states", "program": "our DFT code", "known_error": "In our tests on 61 crystals, our DFT code and VASP agreed within 0.05 eV on a centre and 1 point on a share nine times in ten, but another choice of orbitals often changes a share by 10 to 60% of itself, and typically moves a centre by 0.1 eV, or by 0.3 for an early metal's d and 0.7 for a metal's p."}, "notes": ["Our DFT code projects the states on free atoms' orbitals, made orthogonal by Löwdin's method, and our own script averages over energy, so counts and shares are approximate.", "A shell's centre is the mean energy of the middle 80% of its filled states, over all its element's atoms, and its marks are the means around their 10% and 90% points. Its count includes its share of the bonds, so a formally empty shell has one too.", "Energies are from the Fermi level, and states are counted down to −12 eV, or −17 for P 3p. A shell may have gaps between its marks, so its centre is a mean and needn't be a level. Weight in a distant band can pull a mark far out, and the centre too.", "Densities of states are of both spins, and are converged to about 5%, except beside narrow peaks and in dips. Those at the Fermi level are averaged over about 0.1 eV, so beside a steep edge they take in its tail.", "The rest of the states lies in shells that aren't named, such as most elements' outer s, or in no orbital, as between the atoms. Most metals' empty p shells aren't projected on, so their neighbours' counts and shares take in part of that weight."], "values": {"filled_shells": {"Cu 3d": {"electrons_per_atom": 9.7, "centre_eV": -3.62, "lower_mark_eV": -5.0, "upper_mark_eV": -2.4}, "P 3p": {"electrons_per_atom": 3.8, "centre_eV": -4.81, "lower_mark_eV": -9.2, "upper_mark_eV": -1.2}}, "states_at_the_fermi_level_per_eV_per_atom": 0.29, "mean_states_per_eV_per_atom_in_ranges_from_the_fermi_level": {"−1.5 to 0 eV": 0.29, "−0.3 to 0 eV": 0.28, "0 to 0.3 eV": 0.31, "0 to 1.5 eV": 0.28}, "shares_at_the_fermi_level_percent": {"P 3p": 53, "Cu 3d": 22, "the rest": 25}, "states_at_the_fermi_level_per_eV_per_atom_of_its_element": {"Cu 3d": 0.12, "P 3p": 0.31}}, "structure": {"cell": {"a": 3.842, "b": 9.456, "c": 3.237}, "sites": [["Cu", "4c", 0, 0.2052, 0.25], ["P", "4c", 0, 0.5812, 0.25]], "relaxed_in": "r²SCAN", "starting_structure": "a calculated one from the Alexandria database"}, "ground_state": {"method": "r²SCAN", "program": "our DFT code", "energy_above_hull_meV_per_atom": 116, "magnetic_order": "none"}, "notes_on_the_results": {"notes": ["Within 1.5 eV of the Fermi level the density of states, per eV and atom and averaged over about 0.1 eV, is highest (0.43) at the lower end of that range. Within 1.5 eV of the Fermi level it is lowest (0.22) at +1.35 eV."]}, "run_times": {"this_property": ["Our DFT code, r²SCAN single point with density of states (4 atoms, 1,100 k-points, 6,480-point k-mesh for the density of states): 7 s on 16 vCPUs (AMD EPYC)."]}}